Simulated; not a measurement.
{"material": "amorphous Al₀.₈Ta₀.₂O₁.₄₆N₀.₁₆ on GaN", "family": "amorphous insulators on GaN and silicon carbide", "design": {"channel": "GaN", "host": "Al", "guest": "Ta", "share": 0.2, "nitrogen": 0.1}, "what": "one cell of amorphous Al₀.₈Ta₀.₂O₁.₄₆N₀.₁₆", "formula": "Al36Ta9N7O66", "method": "Quenched from the melt with the learned potential PET-MAD, which also gave the vibrations, and relaxed with its cell in r²SCAN (our DFT code). The gap with vibrations is from one snapshot, so its difference from the gap at rest is noisy. A gap is at Γ. It passes over one filled level for every 20 anions, and up to as many empty ones that are spread over fewer than ten atoms. The optical permittivity is from r²SCAN in VASP.", "check_against_measurements": {"summary": "Barriers for holes were compared with 18 photoemission values from three groups, mostly of simple oxides on GaN. A change of insulator within one group's values was 0.63 eV off, against 1.03 eV for predicting no change, but among the metal oxides alone it was hardly better than predicting no change. Barriers for electrons failed the same check (1.6 eV off, no better than no change), and oxynitrides, the interface's own dipole and the other properties are unchecked.", "properties": {"barrier for holes": {"bar": "missed, with an error in a change of 0.63 eV, where 0.5 was allowed and predicting no change gives 1.03", "least_change_taken_as_resolved": "0.65 eV"}}, "failed": {"barrier for electrons": "an error in a change of 1.63 eV, against a bar of 0.50 and 1.60 for predicting no change"}}, "known_limit": "Against 12 measured cases on GaN and SiC, ten of this method's conduction edges were within about 0.8 eV, as often high as low. MgO's was about 3 eV too low, and that of an oxide of Al and Ti 1.5 eV too high. So a change in the barrier for electrons between insulators was no better than predicting none.", "caveats": ["By our own rule, a cell is partly crystallised if its cations' strongest Bragg peak is over half a perfect crystal's. Glassy ones have 0.15 to 0.4 of it, and some lie between.", "The hybrid's gaps of these glasses can miss those of real films by about 2 eV either way. Silica's is 9.9 eV against a measured 8.9 (Afanas'ev and Stesmans, 2000), and MgO's barriers on GaN are 2.3 eV for holes and 0.1 for electrons, against a measured 1.2 and 2.8 (Supardan and colleagues, 2019)."], "quench_ps": 14.4, "partly_crystallised": false, "gap_ev": {"r2scan": 3.981, "hse06": 4.994, "dielectric_dependent_pbe0": 6.431, "dielectric_dependent_pbe0_with_vibrations": 6.378}, "cations": {"Al": {"anions_around": 4.444, "median_bond_angstrom": 1.816}, "Ta": {"anions_around": 5.444, "median_bond_angstrom": 1.967}}, "largest_force_left_ev_angstrom": 0.025, "structure_from_learned_potential": {"lattice_angstrom": [[11.488, 0.0, 0.0], [0.0, 11.488, 0.0], [0.0, 0.0, 11.488]], "sites_fractional": [["O", 0.5132, 0.3155, 0.4184], ["Al", 0.4509, 0.1405, 0.1546], ["Ta", 0.9162, 0.333, 0.2261], ["Al", 0.7175, 0.0251, 0.8362], ["Ta", 0.2871, 0.79, 0.9309], ["O", 0.0087, 0.3473, 0.0953], ["O", 0.644, 0.4573, 0.5716], ["O", 0.0956, 0.1987, 0.652], ["O", 0.9386, 0.8783, 0.9659], ["Al", 0.6103, 0.0805, 0.591], ["O", 0.1406, 0.802, 0.8327], ["Al", 0.8309, 0.2178, 0.5823], ["O", 0.7412, 0.8567, 0.1368], ["N", 0.3602, 0.6704, 0.8459], ["Al", 0.6188, 0.7464, 0.3344], ["Al", 0.4091, 0.2188, 0.4907], ["O", 0.7025, 0.3715, 0.916], ["Al", 0.0929, 0.3191, 0.9757], ["N", 0.601, 0.5826, 0.0161], ["Al", 0.9999, 0.8845, 0.7964], ["O", 0.234, 0.9865, 0.6279], ["O", 0.6112, 0.0976, 0.3191], ["O", 0.265, 0.221, 0.4389], ["O", 0.7817, 0.7395, 0.3392], ["O", 0.8891, 0.0797, 0.5871], ["O", 0.9477, 0.7301, 0.1582], ["Al", 0.1235, 0.1628, 0.815], ["O", 0.9875, 0.4983, 0.7039], ["Ta", 0.4794, 0.6417, 0.104], ["N", 0.0986, 0.0427, 0.4282], ["O", 0.4297, 0.3073, 0.6182], ["O", 0.4161, 0.8978, 0.8617], ["Al", 0.2507, 0.0742, 0.3602], ["O", 0.8617, 0.5525, 0.511], ["O", 0.8211, 0.9278, 0.7755], ["O", 0.3473, 0.5437, 0.0676], ["O", 0.5447, 0.2592, 0.1457], ["O", 0.8701, 0.5403, 0.0393], ["Al", 0.3632, 0.9501, 0.5607], ["Al", 0.9657, 0.5731, 0.1597], ["O", 0.9262, 0.3442, 0.5607], ["O", 0.6153, 0.7573, 0.7414], ["Ta", 0.082, 0.0372, 0.5928], ["Al", 0.3037, 0.5181, 0.9123], ["Al", 0.7835, 0.6806, 0.4805], ["O", 0.1568, 0.5544, 0.8727], ["Al", 0.4985, 0.4262, 0.533], ["Al", 0.4627, 0.7739, 0.7672], ["Ta", 0.0773, 0.6303, 0.7557], ["O", 0.6897, 0.1937, 0.5244], ["O", 0.0508, 0.3085, 0.8298], ["O", 0.3454, 0.1585, 0.0443], ["O", 0.1776, 0.0945, 0.2197], ["Al", 0.6523, 0.9757, 0.2071], ["O", 0.2813, 0.2093, 0.8102], ["O", 0.2041, 0.4067, 0.6616], ["Al", 0.6109, 0.8088, 0.5956], ["Al", 0.0423, 0.0544, 0.2821], ["O", 0.9418, 0.1491, 0.2249], ["O", 0.5247, 0.0108, 0.1095], ["O", 0.1786, 0.7305, 0.0485], ["O", 0.6816, 0.946, 0.5731], ["Al", 0.7797, 0.8442, 0.9906], ["Al", 0.2066, 0.094, 0.0703], ["O", 0.7498, 0.1546, 0.9119], ["Al", 0.3207, 0.3303, 0.7216], ["Al", 0.6387, 0.235, 0.3837], ["N", 0.7603, 0.5577, 0.7675], ["O", 0.6334, 0.1091, 0.7381], ["O", 0.5341, 0.235, 0.9128], ["O", 0.6243, 0.7047, 0.4827], ["Ta", 0.674, 0.2409, 0.0476], ["O", 0.7958, 0.7698, 0.6056], ["Ta", 0.7919, 0.4619, 0.6435], ["O", 0.3917, 0.1086, 0.2887], ["Al", 0.5085, 0.9132, 0.9918], ["Al", 0.6644, 0.2501, 0.815], ["N", 0.4279, 0.7911, 0.056], ["O", 0.5662, 0.8872, 0.3119], ["O", 0.6548, 0.9261, 0.935], ["O", 0.3825, 0.4046, 0.8423], ["O", 0.7707, 0.301, 0.706], ["Al", 0.9765, 0.448, 0.4317], ["O", 0.234, 0.3775, 0.0015], ["Al", 0.8382, 0.931, 0.6172], ["Al", 0.8586, 0.8387, 0.2438], ["O", 0.133, 0.468, 0.4562], ["Al", 0.0554, 0.3523, 0.681], ["N", 0.9125, 0.4868, 0.2868], ["Al", 0.8024, 0.1149, 0.2695], ["O", 0.0075, 0.9178, 0.2157], ["O", 0.9926, 0.8942, 0.6275], ["O", 0.1832, 0.9466, 0.0353], ["O", 0.0588, 0.0276, 0.7897], ["Al", 0.2356, 0.5229, 0.5585], ["O", 0.3818, 0.5193, 0.5272], ["O", 0.2655, 0.3769, 0.2542], ["Al", 0.4805, 0.0074, 0.3691], ["O", 0.4528, 0.8373, 0.6214], ["O", 0.7755, 0.3337, 0.1262], ["O", 0.7667, 0.7162, 0.9179], ["O", 0.1117, 0.549, 0.1542], ["Ta", 0.741, 0.5376, 0.9442], ["O", 0.8011, 0.9697, 0.3097], ["O", 0.7823, 0.2552, 0.3345], ["Al", 0.3767, 0.2631, 0.9279], ["O", 0.1177, 0.1669, 0.9754], ["O", 0.0325, 0.3084, 0.356], ["Al", 0.1834, 0.3388, 0.3708], ["O", 0.7283, 0.1025, 0.133], ["O", 0.5398, 0.6474, 0.2551], ["O", 0.334, 0.9435, 0.4086], ["Al", 0.2289, 0.4613, 0.1386], ["O", 0.1721, 0.6453, 0.6263], ["Ta", 0.0592, 0.8384, 0.0746], ["Al", 0.779, 0.7228, 0.7626], ["O", 0.9429, 0.7292, 0.7771], ["N", 0.4689, 0.0727, 0.5244]]}, "structure_after_r2scan": {"lattice_angstrom": [[11.087, 0.128, 0.062], [0.128, 11.577, 0.071], [0.062, 0.071, 11.811]], "sites_fractional": [["O", 0.5082, 0.3206, 0.4221], ["Al", 0.4452, 0.1369, 0.1517], ["Ta", 0.9133, 0.3304, 0.2268], ["Al", 0.7217, 0.0274, 0.8395], ["Ta", 0.2877, 0.7913, 0.929], ["O", 0.0097, 0.3383, 0.0977], ["O", 0.6447, 0.4613, 0.5712], ["O", 0.0921, 0.1988, 0.6563], ["O", 0.9368, 0.8727, 0.9668], ["Al", 0.6125, 0.0871, 0.5968], ["O", 0.1424, 0.7989, 0.8291], ["Al", 0.8334, 0.2223, 0.5903], ["O", 0.7395, 0.8496, 0.1344], ["N", 0.3692, 0.6777, 0.8407], ["Al", 0.6135, 0.7493, 0.3375], ["Al", 0.4049, 0.2241, 0.4964], ["O", 0.7039, 0.3719, 0.9172], ["Al", 0.0896, 0.3098, 0.9755], ["N", 0.6046, 0.5812, 0.026], ["Al", 0.0007, 0.8845, 0.7937], ["O", 0.2376, 0.9951, 0.6299], ["O", 0.6211, 0.1041, 0.3252], ["O", 0.2619, 0.2235, 0.4358], ["O", 0.7838, 0.7395, 0.3416], ["O", 0.8882, 0.0816, 0.5945], ["O", 0.9478, 0.7239, 0.1582], ["Al", 0.1208, 0.159, 0.815], ["O", 0.9836, 0.4977, 0.7083], ["Ta", 0.4765, 0.6391, 0.1097], ["N", 0.0952, 0.0432, 0.4293], ["O", 0.4302, 0.3092, 0.6197], ["O", 0.4142, 0.9024, 0.8653], ["Al", 0.2505, 0.0774, 0.3582], ["O", 0.8637, 0.553, 0.5102], ["O", 0.8251, 0.9287, 0.7743], ["O", 0.3508, 0.5374, 0.0544], ["O", 0.5355, 0.2569, 0.1387], ["O", 0.8785, 0.5374, 0.0327], ["Al", 0.3665, 0.9577, 0.5579], ["Al", 0.9662, 0.5675, 0.1562], ["O", 0.9276, 0.3465, 0.5633], ["O", 0.6191, 0.7659, 0.7404], ["Ta", 0.0805, 0.0409, 0.5907], ["Al", 0.3217, 0.5316, 0.9002], ["Al", 0.7852, 0.6834, 0.4809], ["O", 0.1654, 0.5514, 0.869], ["Al", 0.498, 0.4275, 0.5337], ["Al", 0.4641, 0.7861, 0.7658], ["Ta", 0.0789, 0.6268, 0.7562], ["O", 0.6915, 0.2006, 0.5292], ["O", 0.0484, 0.3076, 0.8318], ["O", 0.3415, 0.1466, 0.041], ["O", 0.1759, 0.0835, 0.2187], ["Al", 0.6561, 0.9707, 0.201], ["O", 0.2809, 0.2113, 0.812], ["O", 0.2026, 0.4066, 0.659], ["Al", 0.6167, 0.8135, 0.5959], ["Al", 0.0373, 0.0444, 0.2851], ["O", 0.9381, 0.1481, 0.2336], ["O", 0.5236, 0.0063, 0.1114], ["O", 0.1794, 0.7255, 0.0428], ["O", 0.6838, 0.9516, 0.5753], ["Al", 0.7773, 0.8362, 0.9911], ["Al", 0.1993, 0.0866, 0.0704], ["O", 0.7533, 0.1542, 0.9133], ["Al", 0.3216, 0.3317, 0.7262], ["Al", 0.6379, 0.2395, 0.3924], ["N", 0.7534, 0.5572, 0.769], ["O", 0.637, 0.1133, 0.7405], ["O", 0.5318, 0.236, 0.9163], ["O", 0.6211, 0.7126, 0.4838], ["Ta", 0.6728, 0.2406, 0.0471], ["O", 0.7961, 0.7699, 0.6048], ["Ta", 0.7931, 0.4652, 0.6471], ["O", 0.3942, 0.1099, 0.2871], ["Al", 0.5062, 0.914, 0.9948], ["Al", 0.6651, 0.2525, 0.8201], ["N", 0.4295, 0.7875, 0.0536], ["O", 0.568, 0.8928, 0.3114], ["O", 0.656, 0.9278, 0.9356], ["O", 0.3839, 0.4062, 0.8398], ["O", 0.7714, 0.3054, 0.7103], ["Al", 0.9718, 0.448, 0.4275], ["O", 0.2392, 0.3545, 0.0052], ["Al", 0.8402, 0.9312, 0.6207], ["Al", 0.8585, 0.8329, 0.242], ["O", 0.1326, 0.4702, 0.4511], ["Al", 0.0536, 0.3511, 0.685], ["N", 0.9109, 0.485, 0.2825], ["Al", 0.7895, 0.1172, 0.2728], ["O", 0.0097, 0.9099, 0.2162], ["O", 0.9991, 0.8945, 0.6271], ["O", 0.1828, 0.9405, 0.0329], ["O", 0.058, 0.0256, 0.7885], ["Al", 0.2304, 0.5215, 0.5556], ["O", 0.3804, 0.5232, 0.524], ["O", 0.2701, 0.3752, 0.2489], ["Al", 0.4871, 0.0151, 0.3713], ["O", 0.4545, 0.8465, 0.624], ["O", 0.7702, 0.3359, 0.1257], ["O", 0.7631, 0.7127, 0.9163], ["O", 0.1164, 0.5422, 0.1419], ["Ta", 0.743, 0.5352, 0.9444], ["O", 0.8006, 0.9673, 0.2982], ["O", 0.7782, 0.2621, 0.3328], ["Al", 0.3669, 0.2644, 0.9342], ["O", 0.109, 0.1576, 0.9725], ["O", 0.0305, 0.3102, 0.3571], ["Al", 0.1852, 0.3437, 0.3653], ["O", 0.7276, 0.1027, 0.1324], ["O", 0.5355, 0.6535, 0.2575], ["O", 0.3383, 0.9497, 0.4117], ["Al", 0.2349, 0.4495, 0.1275], ["O", 0.1685, 0.6433, 0.6255], ["Ta", 0.0575, 0.8331, 0.0757], ["Al", 0.7767, 0.7194, 0.7643], ["O", 0.9421, 0.7296, 0.7759], ["N", 0.4717, 0.08, 0.5231]]}, "run_times": ["r²SCAN and HSE06 on the channel's crystal in our DFT code (4 atoms): 11 s on 16 vCPUs (Intel Xeon).", "melt, quench and vibrations of the glass with PET-MAD, 6 runs (118 atoms): 2,438 to 2,693 s each on 4 vCPUs (AMD EPYC).", "r²SCAN relaxation of the glass in our DFT code, 6 runs (118 atoms): 90 to 582 s each on 16 vCPUs (AMD EPYC, Intel Xeon).", "levels of the glass in our DFT code, once with HSE06 and twice with dielectric-dependent PBE0, 6 runs (118 atoms): 166 to 440 s each on 16 vCPUs (AMD EPYC, Intel Xeon).", "melt and quench of the insulator on the channel with PET-MAD, 10 runs (297 atoms): 1,401 to 1,637 s each on 16 vCPUs (AMD EPYC).", "r²SCAN relaxation of the stack in our DFT code, 10 runs (387 atoms): 356 to 1,116 s each on 16 vCPUs (AMD EPYC, Intel Xeon)."]}